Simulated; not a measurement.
{"series": "Ions by the loss of F from MF2(NH2), in the gas", "what_changes": "the central atom, M", "about": "These values are gathered from the members' own records, and the series may have further members that aren't given here. A pair of members is compared in the methods that have both. The methods disagree on it if two put it in opposite orders, each by more than any stated margin, and it's otherwise too close to tell if one is within that margin. Signs are counted likewise. A percentage is null where the mean size is within the margin. Agreement between methods doesn't show that they're right.", "quantities": [{"quantity": "the threshold at 0 K of dissociative attachment, with the electron on what is lost, in eV", "methods_and_checks": ["A threshold is the least energy that an electron has to bring for the parts at rest, with no barrier or resonance calculated, and a negative one means that the step gives out energy. Single points in PySCF, in a triple-zeta basis with diffuse functions (quadruple zeta for CCSD(T)), on ωB97X-D3(BJ) structures, with a shared spin–orbit shift and, unless the value is vertical, zero-point energy. A member may never have been made. Each ion has the lowest form that any start reached. Other isomers weren't searched for, and may lie lower. Thresholds of attachment aren't checked against measurements."], "members": [{"member": "e⁻ + TiF2(NH2) → TiF(NH2) + F⁻", "ωB97M-V": 3.13, "PBE0-D3(BJ)": 3.15, "r²SCAN-D4": 3.31, "B2GP-PLYP-D3(BJ)": 3.13, "CCSD(T)": 3.3}, {"member": "e⁻ + ZrF2(NH2) → ZrF(NH2) + F⁻", "note": "The singlet of ZrF(NH2) lies too close to its triplet to be sure of its spin.", "ωB97M-V": 3.71, "PBE0-D3(BJ)": 3.65, "r²SCAN-D4": 3.72, "B2GP-PLYP-D3(BJ)": 3.68, "CCSD(T)": 3.73}, {"member": "e⁻ + HfF2(NH2) → HfF(NH2) + F⁻", "ωB97M-V": 3.31, "PBE0-D3(BJ)": 3.56, "r²SCAN-D4": 3.74, "B2GP-PLYP-D3(BJ)": 3.38, "CCSD(T)": 3.26}, {"member": "e⁻ + TaF2(NH2) → TaF(NH2) + F⁻", "note": "The methods disagree on the spin of TaF(NH2): the quartet is lower in PBE0-D3(BJ), by up to 0.08 eV. The relaxed TaF(NH2) is taken as the doublet in every method. In the reference determinant of B2GP-PLYP-D3(BJ), TaF(NH2) is a mixture of spins (⟨S²⟩ is 1.31, against 0.75 for a pure doublet), which makes B2GP-PLYP-D3(BJ) less sure.", "ωB97M-V": 3.19, "PBE0-D3(BJ)": 3.2, "r²SCAN-D4": 3.22, "B2GP-PLYP-D3(BJ)": 3.26, "CCSD(T)": 3.22}, {"member": "e⁻ + MoF2(NH2) → MoF(NH2) + F⁻", "ωB97M-V": 2.19, "PBE0-D3(BJ)": 2.17, "r²SCAN-D4": 2.25, "B2GP-PLYP-D3(BJ)": 2.14, "CCSD(T)": 2.12}, {"member": "e⁻ + WF2(NH2) → WF(NH2) + F⁻", "note": "The methods disagree on the spin of WF2(NH2): the quartet is lower in PBE0-D3(BJ) and r²SCAN-D4, by up to 0.15 eV. The relaxed WF2(NH2) is taken as the doublet in every method. The methods disagree on the spin of WF(NH2): the quintet is lower in PBE0-D3(BJ) and r²SCAN-D4, by up to 0.37 eV. The relaxed WF(NH2) is taken as the triplet in every method. Its own record has more doubts.", "ωB97M-V": 2.36, "PBE0-D3(BJ)": 2.54, "r²SCAN-D4": 2.87, "B2GP-PLYP-D3(BJ)": 2.42, "CCSD(T)": 2.4}, {"member": "e⁻ + RuF2(NH2) → RuF(NH2) + F⁻", "note": "The methods disagree on the spin of RuF2(NH2): the quartet is lower in PBE0-D3(BJ) and r²SCAN-D4, by up to 0.06 eV. The relaxed RuF2(NH2) is taken as the doublet in every method.", "ωB97M-V": 0.65, "PBE0-D3(BJ)": 0.63, "r²SCAN-D4": 0.84, "B2GP-PLYP-D3(BJ)": 0.57, "CCSD(T)": 0.55}, {"member": "e⁻ + CoF2(NH2) → CoF(NH2) + F⁻", "note": "In r²SCAN-D4, CoF(NH2) slid away from the electronic state that it started in.", "ωB97M-V": -0.02, "PBE0-D3(BJ)": 0.2, "r²SCAN-D4": 0.59, "B2GP-PLYP-D3(BJ)": -0.12, "CCSD(T)": 0.2}, {"member": "e⁻ + RhF2(NH2) → RhF(NH2) + F⁻", "note": "The methods disagree on the spin of RhF2(NH2): the singlet is lower in B2GP-PLYP-D3(BJ), by up to 0.12 eV. The relaxed RhF2(NH2) is taken as the triplet in every method. The doublet of RhF(NH2) lies too close to its quartet to be sure of its spin.", "ωB97M-V": 0.08, "PBE0-D3(BJ)": 0.2, "r²SCAN-D4": 0.56, "B2GP-PLYP-D3(BJ)": 0.09, "CCSD(T)": 0.17}, {"member": "e⁻ + IrF2(NH2) → IrF(NH2) + F⁻", "note": "The quartet of IrF(NH2) lies too close to its doublet to be sure of its spin. In the reference determinant of B2GP-PLYP-D3(BJ), IrF(NH2) is a mixture of spins (⟨S²⟩ is 1.01, against 0.75 for a pure doublet), which makes B2GP-PLYP-D3(BJ) less sure.", "ωB97M-V": 0.42, "PBE0-D3(BJ)": 0.55, "r²SCAN-D4": 0.62, "B2GP-PLYP-D3(BJ)": 0.49, "CCSD(T)": 0.4}, {"member": "e⁻ + BF2(NH2) → BF(NH2) + F⁻", "ωB97M-V": 4.01, "PBE0-D3(BJ)": 3.88, "r²SCAN-D4": 3.83, "B2GP-PLYP-D3(BJ)": 3.89, "CCSD(T)": 3.97}, {"member": "e⁻ + AlF2(NH2) → AlF(NH2) + F⁻", "ωB97M-V": 3.49, "PBE0-D3(BJ)": 3.29, "r²SCAN-D4": 3.34, "B2GP-PLYP-D3(BJ)": 3.38, "CCSD(T)": 3.48}, {"member": "e⁻ + GaF2(NH2) → GaF(NH2) + F⁻", "ωB97M-V": 2.05, "PBE0-D3(BJ)": 2.02, "r²SCAN-D4": 2.03, "B2GP-PLYP-D3(BJ)": 2.07, "CCSD(T)": 2.17}, {"member": "e⁻ + InF2(NH2) → InF(NH2) + F⁻", "ωB97M-V": 1.3, "PBE0-D3(BJ)": 1.23, "r²SCAN-D4": 1.23, "B2GP-PLYP-D3(BJ)": 1.22, "CCSD(T)": 1.34}, {"member": "e⁻ + SiF2(NH2) → SiF(NH2) + F⁻", "ωB97M-V": 1.01, "PBE0-D3(BJ)": 1.32, "r²SCAN-D4": 1.5, "B2GP-PLYP-D3(BJ)": 1.19, "CCSD(T)": 1.18}, {"member": "e⁻ + GeF2(NH2) → GeF(NH2) + F⁻", "ωB97M-V": -0.28, "PBE0-D3(BJ)": -0.09, "r²SCAN-D4": 0.03, "B2GP-PLYP-D3(BJ)": -0.24, "CCSD(T)": -0.23}, {"member": "e⁻ + SnF2(NH2) → SnF(NH2) + F⁻", "ωB97M-V": -0.43, "PBE0-D3(BJ)": -0.29, "r²SCAN-D4": -0.14, "B2GP-PLYP-D3(BJ)": -0.52, "CCSD(T)": -0.44}], "agreement": {"margin": 0.05, "all methods": {"on_each_member's_sign": {"agree": 15, "disagree": 1, "too_close_to_tell": 1}, "on_each_pair's_order": {"agree": 126, "disagree": 3, "too_close_to_tell": 7}}, "PBE0-D3(BJ) against ωB97M-V": {"on_each_member's_sign": {"agree": 16, "disagree": 0, "too_close_to_tell": 1}, "on_each_pair's_order": {"agree": 132, "disagree": 2, "too_close_to_tell": 2}, "mean_difference": 0.0612, "mean_absolute_difference_as_percent_of_the_mean_size": 6.6, "mean_absolute_difference_in_changes_between_members_as_percent_of_their_mean_size": 9.3}, "r²SCAN-D4 against ωB97M-V": {"on_each_member's_sign": {"agree": 15, "disagree": 0, "too_close_to_tell": 2}, "on_each_pair's_order": {"agree": 129, "disagree": 3, "too_close_to_tell": 4}, "mean_difference": 0.198, "mean_absolute_difference_as_percent_of_the_mean_size": 13.3, "mean_absolute_difference_in_changes_between_members_as_percent_of_their_mean_size": 16.1}, "B2GP-PLYP-D3(BJ) against ωB97M-V": {"on_each_member's_sign": {"agree": 16, "disagree": 0, "too_close_to_tell": 1}, "on_each_pair's_order": {"agree": 134, "disagree": 0, "too_close_to_tell": 2}, "mean_difference": -0.00824, "mean_absolute_difference_as_percent_of_the_mean_size": 3.7, "mean_absolute_difference_in_changes_between_members_as_percent_of_their_mean_size": 5.4}, "CCSD(T) against ωB97M-V": {"on_each_member's_sign": {"agree": 16, "disagree": 0, "too_close_to_tell": 1}, "on_each_pair's_order": {"agree": 131, "disagree": 1, "too_close_to_tell": 4}, "mean_difference": 0.0382, "mean_absolute_difference_as_percent_of_the_mean_size": 4.0, "mean_absolute_difference_in_changes_between_members_as_percent_of_their_mean_size": 5.8}}}, {"quantity": "the threshold at 0 K of dissociative ionisation, in eV", "methods_and_checks": ["A threshold is the least energy that an electron has to bring for the parts at rest, with no barrier or resonance calculated, and a negative one means that the step gives out energy. Single points in PySCF, in a triple-zeta basis with diffuse functions (quadruple zeta for CCSD(T)), on ωB97X-D3(BJ) structures, with a shared spin–orbit shift and, unless the value is vertical, zero-point energy. A member may never have been made. Each ion has the lowest form that any start reached. Other isomers weren't searched for, and may lie lower. The check that follows covers only the members that are marked as within it. On 16 measured thresholds of dissociative ionisation (of halomethanes, three hydrides and three carbonyls), ωB97M-V is off by a mean of 0.25 eV (2.1%), which passes the limit of 3% that was set beforehand, as do its trends."], "members": [{"member": "e⁻ + TiF2(NH2) → TiF(NH2)⁺ + F + 2 e⁻", "ωB97M-V": 13.45, "PBE0-D3(BJ)": 13.38, "r²SCAN-D4": 13.61, "B2GP-PLYP-D3(BJ)": 13.5, "CCSD(T)": 13.68}, {"member": "e⁻ + ZrF2(NH2) → ZrF(NH2)⁺ + F + 2 e⁻", "ωB97M-V": 13.46, "PBE0-D3(BJ)": 13.36, "r²SCAN-D4": 13.47, "B2GP-PLYP-D3(BJ)": 13.51, "CCSD(T)": 13.58}, {"member": "e⁻ + HfF2(NH2) → HfF(NH2)⁺ + F + 2 e⁻", "ωB97M-V": 13.64, "PBE0-D3(BJ)": 13.51, "r²SCAN-D4": 13.7, "B2GP-PLYP-D3(BJ)": 13.63, "CCSD(T)": 13.7}, {"member": "e⁻ + TaF2(NH2) → TaF(NH2)⁺ + F + 2 e⁻", "note": "The singlet of TaF(NH2)⁺ lies too close to its triplet to be sure of its spin.", "ωB97M-V": 13.85, "PBE0-D3(BJ)": 13.54, "r²SCAN-D4": 13.63, "B2GP-PLYP-D3(BJ)": 13.79, "CCSD(T)": 13.89}, {"member": "e⁻ + MoF2(NH2) → MoF(NH2)⁺ + F + 2 e⁻", "ωB97M-V": 13.22, "PBE0-D3(BJ)": 13.11, "r²SCAN-D4": 13.16, "B2GP-PLYP-D3(BJ)": 13.2, "CCSD(T)": 13.21}, {"member": "e⁻ + WF2(NH2) → WF(NH2)⁺ + F + 2 e⁻", "note": "The methods disagree on the spin of WF2(NH2): the quartet is lower in PBE0-D3(BJ) and r²SCAN-D4, by up to 0.15 eV. The relaxed WF2(NH2) is taken as the doublet in every method.", "ωB97M-V": 13.31, "PBE0-D3(BJ)": 13.0, "r²SCAN-D4": 13.19, "B2GP-PLYP-D3(BJ)": 13.24, "CCSD(T)": 13.21}, {"member": "e⁻ + RuF2(NH2) → RuF(NH2)⁺ + F + 2 e⁻", "note": "The methods disagree on the spin of RuF2(NH2): the quartet is lower in PBE0-D3(BJ) and r²SCAN-D4, by up to 0.06 eV. The relaxed RuF2(NH2) is taken as the doublet in every method. In the reference determinant of B2GP-PLYP-D3(BJ), RuF(NH2)⁺ is a mixture of spins (⟨S²⟩ is 4.07, against 3.75 for a pure quartet), which makes B2GP-PLYP-D3(BJ) less sure.", "ωB97M-V": 12.69, "PBE0-D3(BJ)": 12.48, "r²SCAN-D4": 12.58, "B2GP-PLYP-D3(BJ)": 12.8, "CCSD(T)": 12.58}, {"member": "e⁻ + CoF2(NH2) → CoF(NH2)⁺ + F + 2 e⁻", "note": "The methods disagree on the spin of CoF(NH2)⁺: the triplet is lower in B2GP-PLYP-D3(BJ), by up to 0.04 eV. The relaxed CoF(NH2)⁺ is taken as the quintet in every method.", "ωB97M-V": 12.59, "PBE0-D3(BJ)": 12.55, "r²SCAN-D4": 12.94, "B2GP-PLYP-D3(BJ)": 12.53, "CCSD(T)": 12.87}, {"member": "e⁻ + RhF2(NH2) → RhF(NH2)⁺ + F + 2 e⁻", "note": "The methods disagree on the spin of RhF2(NH2): the singlet is lower in B2GP-PLYP-D3(BJ), by up to 0.12 eV. The relaxed RhF2(NH2) is taken as the triplet in every method. The singlet of RhF(NH2)⁺ lies too close to its triplet to be sure of its spin. Its own record has more doubts.", "ωB97M-V": 12.57, "PBE0-D3(BJ)": 12.46, "r²SCAN-D4": 12.68, "B2GP-PLYP-D3(BJ)": 12.69, "CCSD(T)": 12.6}, {"member": "e⁻ + IrF2(NH2) → IrF(NH2)⁺ + F + 2 e⁻", "note": "In the reference determinant of B2GP-PLYP-D3(BJ), IrF(NH2)⁺ is a mixture of spins (⟨S²⟩ is 2.36, against 2.00 for a pure triplet), which makes B2GP-PLYP-D3(BJ) less sure.", "ωB97M-V": 12.79, "PBE0-D3(BJ)": 12.76, "r²SCAN-D4": 12.98, "B2GP-PLYP-D3(BJ)": 13.14, "CCSD(T)": 12.9}, {"member": "e⁻ + BF2(NH2) → BF(NH2)⁺ + F + 2 e⁻", "ωB97M-V": 14.39, "PBE0-D3(BJ)": 14.39, "r²SCAN-D4": 14.46, "B2GP-PLYP-D3(BJ)": 14.42, "CCSD(T)": 14.51}, {"member": "e⁻ + AlF2(NH2) → AlF(NH2)⁺ + F + 2 e⁻", "ωB97M-V": 14.28, "PBE0-D3(BJ)": 14.2, "r²SCAN-D4": 14.36, "B2GP-PLYP-D3(BJ)": 14.32, "CCSD(T)": 14.41}, {"member": "e⁻ + GaF2(NH2) → GaF(NH2)⁺ + F + 2 e⁻", "ωB97M-V": 13.22, "PBE0-D3(BJ)": 13.12, "r²SCAN-D4": 13.3, "B2GP-PLYP-D3(BJ)": 13.26, "CCSD(T)": 13.38}, {"member": "e⁻ + InF2(NH2) → InF(NH2)⁺ + F + 2 e⁻", "ωB97M-V": 12.37, "PBE0-D3(BJ)": 12.21, "r²SCAN-D4": 12.37, "B2GP-PLYP-D3(BJ)": 12.34, "CCSD(T)": 12.46}, {"member": "e⁻ + SiF2(NH2) → SiF(NH2)⁺ + F + 2 e⁻", "ωB97M-V": 13.72, "PBE0-D3(BJ)": 13.72, "r²SCAN-D4": 13.84, "B2GP-PLYP-D3(BJ)": 13.76, "CCSD(T)": 13.87}, {"member": "e⁻ + GeF2(NH2) → GeF(NH2)⁺ + F + 2 e⁻", "ωB97M-V": 12.67, "PBE0-D3(BJ)": 12.7, "r²SCAN-D4": 12.9, "B2GP-PLYP-D3(BJ)": 12.76, "CCSD(T)": 12.85}, {"member": "e⁻ + SnF2(NH2) → SnF(NH2)⁺ + F + 2 e⁻", "ωB97M-V": 11.97, "PBE0-D3(BJ)": 11.91, "r²SCAN-D4": 12.12, "B2GP-PLYP-D3(BJ)": 11.87, "CCSD(T)": 12.03}], "agreement": {"margin": 0.05, "all methods": {"on_each_member's_sign": {"agree": 17, "disagree": 0}, "on_each_pair's_order": {"agree": 121, "disagree": 7, "too_close_to_tell": 8}}, "PBE0-D3(BJ) against ωB97M-V": {"on_each_member's_sign": {"agree": 17, "disagree": 0}, "on_each_pair's_order": {"agree": 126, "disagree": 4, "too_close_to_tell": 6}, "mean_difference": -0.105, "mean_absolute_difference_as_percent_of_the_mean_size": 0.8, "mean_absolute_difference_in_changes_between_members_as_percent_of_their_mean_size": 13.8}, "r²SCAN-D4 against ωB97M-V": {"on_each_member's_sign": {"agree": 17, "disagree": 0}, "on_each_pair's_order": {"agree": 123, "disagree": 5, "too_close_to_tell": 8}, "mean_difference": 0.0647, "mean_absolute_difference_as_percent_of_the_mean_size": 0.9, "mean_absolute_difference_in_changes_between_members_as_percent_of_their_mean_size": 20.4}, "B2GP-PLYP-D3(BJ) against ωB97M-V": {"on_each_member's_sign": {"agree": 17, "disagree": 0}, "on_each_pair's_order": {"agree": 129, "disagree": 0, "too_close_to_tell": 7}, "mean_difference": 0.0335, "mean_absolute_difference_as_percent_of_the_mean_size": 0.6, "mean_absolute_difference_in_changes_between_members_as_percent_of_their_mean_size": 13.7}, "CCSD(T) against ωB97M-V": {"on_each_member's_sign": {"agree": 17, "disagree": 0}, "on_each_pair's_order": {"agree": 123, "disagree": 2, "too_close_to_tell": 11}, "mean_difference": 0.0906, "mean_absolute_difference_as_percent_of_the_mean_size": 0.9, "mean_absolute_difference_in_changes_between_members_as_percent_of_their_mean_size": 14.9}}}, {"quantity": "the threshold at 0 K of dissociative attachment, with the electron on what remains, in eV", "methods_and_checks": ["A threshold is the least energy that an electron has to bring for the parts at rest, with no barrier or resonance calculated, and a negative one means that the step gives out energy. Single points in PySCF, in a triple-zeta basis with diffuse functions (quadruple zeta for CCSD(T)), on ωB97X-D3(BJ) structures, with a shared spin–orbit shift and, unless the value is vertical, zero-point energy. A member may never have been made. Each ion has the lowest form that any start reached. Other isomers weren't searched for, and may lie lower. Thresholds of attachment aren't checked against measurements."], "members": [{"member": "e⁻ + TiF2(NH2) → TiF(NH2)⁻ + F", "note": "In the reference determinant of CCSD(T), TiF(NH2)⁻ is a mixture of spins (⟨S²⟩ is 0.97, against 0.75 for a pure doublet), which makes CCSD(T) and B2GP-PLYP-D3(BJ) less sure.", "ωB97M-V": 5.76, "PBE0-D3(BJ)": 5.82, "r²SCAN-D4": 6.09, "B2GP-PLYP-D3(BJ)": 5.93, "CCSD(T)": 5.85}, {"member": "e⁻ + ZrF2(NH2) → ZrF(NH2)⁻ + F", "ωB97M-V": 6.22, "PBE0-D3(BJ)": 6.22, "r²SCAN-D4": 6.44, "B2GP-PLYP-D3(BJ)": 6.26, "CCSD(T)": 6.14}, {"member": "e⁻ + HfF2(NH2) → HfF(NH2)⁻ + F", "ωB97M-V": 6.3, "PBE0-D3(BJ)": 6.29, "r²SCAN-D4": 6.55, "B2GP-PLYP-D3(BJ)": 6.35, "CCSD(T)": 6.24}, {"member": "e⁻ + TaF2(NH2) → TaF(NH2)⁻ + F", "note": "The methods disagree on the spin of TaF(NH2)⁻: the singlet is lower in r²SCAN-D4, by up to 0.06 eV. The relaxed TaF(NH2)⁻ is taken as the triplet in every method.", "ωB97M-V": 5.82, "PBE0-D3(BJ)": 5.74, "r²SCAN-D4": 6.01, "B2GP-PLYP-D3(BJ)": 5.88, "CCSD(T)": 5.76}, {"member": "e⁻ + MoF2(NH2) → MoF(NH2)⁻ + F", "note": "The methods disagree on the spin of MoF(NH2)⁻: the sextet is lower in PBE0-D3(BJ) and r²SCAN-D4, by up to 0.07 eV. The relaxed MoF(NH2)⁻ is taken as the quartet in every method. In the reference determinant of B2GP-PLYP-D3(BJ), MoF(NH2)⁻ is a mixture of spins (⟨S²⟩ is 4.06, against 3.75 for a pure quartet), which makes B2GP-PLYP-D3(BJ) less sure.", "ωB97M-V": 4.7, "PBE0-D3(BJ)": 4.85, "r²SCAN-D4": 5.07, "B2GP-PLYP-D3(BJ)": 4.79, "CCSD(T)": 4.63}, {"member": "e⁻ + WF2(NH2) → WF(NH2)⁻ + F", "note": "The methods disagree on the spin of WF2(NH2): the quartet is lower in PBE0-D3(BJ) and r²SCAN-D4, by up to 0.15 eV. The relaxed WF2(NH2) is taken as the doublet in every method.", "ωB97M-V": 4.9, "PBE0-D3(BJ)": 4.88, "r²SCAN-D4": 5.27, "B2GP-PLYP-D3(BJ)": 4.97, "CCSD(T)": 4.79}, {"member": "e⁻ + RuF2(NH2) → RuF(NH2)⁻ + F", "note": "The methods disagree on the spin of RuF2(NH2): the quartet is lower in PBE0-D3(BJ) and r²SCAN-D4, by up to 0.06 eV. The relaxed RuF2(NH2) is taken as the doublet in every method.", "ωB97M-V": 2.37, "PBE0-D3(BJ)": 2.44, "r²SCAN-D4": 2.65, "B2GP-PLYP-D3(BJ)": 2.31, "CCSD(T)": 2.25}, {"member": "e⁻ + CoF2(NH2) → CoF(NH2)⁻ + F", "note": "In the reference determinant of CCSD(T), CoF(NH2)⁻ is a mixture of spins (⟨S²⟩ is 2.32, against 2.00 for a pure triplet), which makes CCSD(T) and B2GP-PLYP-D3(BJ) less sure.", "ωB97M-V": 1.85, "PBE0-D3(BJ)": 2.08, "r²SCAN-D4": 2.45, "B2GP-PLYP-D3(BJ)": 2.04, "CCSD(T)": 2.1}, {"member": "e⁻ + RhF2(NH2) → RhF(NH2)⁻ + F", "note": "The methods disagree on the spin of RhF2(NH2): the singlet is lower in B2GP-PLYP-D3(BJ), by up to 0.12 eV. The relaxed RhF2(NH2) is taken as the triplet in every method.", "ωB97M-V": 1.45, "PBE0-D3(BJ)": 1.57, "r²SCAN-D4": 1.91, "B2GP-PLYP-D3(BJ)": 1.35, "CCSD(T)": 1.38}, {"member": "e⁻ + IrF2(NH2) → IrF(NH2)⁻ + F", "ωB97M-V": 1.85, "PBE0-D3(BJ)": 1.94, "r²SCAN-D4": 2.16, "B2GP-PLYP-D3(BJ)": 1.9, "CCSD(T)": 1.82}, {"member": "e⁻ + BF2(NH2) → BF(NH2)⁻ + F", "ωB97M-V": 6.86, "PBE0-D3(BJ)": 6.84, "r²SCAN-D4": 6.91, "B2GP-PLYP-D3(BJ)": 6.92, "CCSD(T)": 6.84}, {"member": "e⁻ + AlF2(NH2) → AlF(NH2)⁻ + F", "ωB97M-V": 5.29, "PBE0-D3(BJ)": 5.15, "r²SCAN-D4": 5.36, "B2GP-PLYP-D3(BJ)": 5.38, "CCSD(T)": 5.34}, {"member": "e⁻ + GaF2(NH2) → GaF(NH2)⁻ + F", "ωB97M-V": 3.27, "PBE0-D3(BJ)": 3.26, "r²SCAN-D4": 3.34, "B2GP-PLYP-D3(BJ)": 3.39, "CCSD(T)": 3.4}, {"member": "e⁻ + InF2(NH2) → InF(NH2)⁻ + F", "ωB97M-V": 2.24, "PBE0-D3(BJ)": 2.17, "r²SCAN-D4": 2.25, "B2GP-PLYP-D3(BJ)": 2.16, "CCSD(T)": 2.24}, {"member": "e⁻ + SiF2(NH2) → SiF(NH2)⁻ + F", "ωB97M-V": 4.75, "PBE0-D3(BJ)": 4.72, "r²SCAN-D4": 4.93, "B2GP-PLYP-D3(BJ)": 4.88, "CCSD(T)": 4.85}, {"member": "e⁻ + GeF2(NH2) → GeF(NH2)⁻ + F", "ωB97M-V": 2.96, "PBE0-D3(BJ)": 2.94, "r²SCAN-D4": 3.1, "B2GP-PLYP-D3(BJ)": 3.02, "CCSD(T)": 3.01}, {"member": "e⁻ + SnF2(NH2) → SnF(NH2)⁻ + F", "ωB97M-V": 2.37, "PBE0-D3(BJ)": 2.33, "r²SCAN-D4": 2.52, "B2GP-PLYP-D3(BJ)": 2.32, "CCSD(T)": 2.35}], "agreement": {"margin": 0.05, "all methods": {"on_each_member's_sign": {"agree": 17, "disagree": 0}, "on_each_pair's_order": {"agree": 128, "disagree": 5, "too_close_to_tell": 3}}, "PBE0-D3(BJ) against ωB97M-V": {"on_each_member's_sign": {"agree": 17, "disagree": 0}, "on_each_pair's_order": {"agree": 131, "disagree": 1, "too_close_to_tell": 4}, "mean_difference": 0.0165, "mean_absolute_difference_as_percent_of_the_mean_size": 1.7, "mean_absolute_difference_in_changes_between_members_as_percent_of_their_mean_size": 4.8}, "r²SCAN-D4 against ωB97M-V": {"on_each_member's_sign": {"agree": 17, "disagree": 0}, "on_each_pair's_order": {"agree": 131, "disagree": 2, "too_close_to_tell": 3}, "mean_difference": 0.238, "mean_absolute_difference_as_percent_of_the_mean_size": 5.9, "mean_absolute_difference_in_changes_between_members_as_percent_of_their_mean_size": 8.5}, "B2GP-PLYP-D3(BJ) against ωB97M-V": {"on_each_member's_sign": {"agree": 17, "disagree": 0}, "on_each_pair's_order": {"agree": 132, "disagree": 0, "too_close_to_tell": 4}, "mean_difference": 0.0524, "mean_absolute_difference_as_percent_of_the_mean_size": 2.1, "mean_absolute_difference_in_changes_between_members_as_percent_of_their_mean_size": 4.4}, "CCSD(T) against ωB97M-V": {"on_each_member's_sign": {"agree": 17, "disagree": 0}, "on_each_pair's_order": {"agree": 130, "disagree": 2, "too_close_to_tell": 4}, "mean_difference": 0.00176, "mean_absolute_difference_as_percent_of_the_mean_size": 1.9, "mean_absolute_difference_in_changes_between_members_as_percent_of_their_mean_size": 5.1}}}]}